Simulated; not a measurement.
{"formula": "GdCo2Si2", "space_group": "I4/mmm", "property": "surface energy and work function", "of": {"face": "(0 0 1)", "termination": "half a plane of Gd, with Si at 1.28 Å beneath it as cut"}, "method": {"name": "r²SCAN on a slab", "program": "dft", "known_error": "In our r²SCAN tests on four faces of Fe and Ni, work functions were 0.25 to 1.0 eV too low, and Fe's mean surface energy matched measurement; other magnets' are untested."}, "notes": ["The slab was started in the crystal's magnetic order, and no other was tried at the face.", "The surface stress is rough: in our test on one face of a metal, it went from 0.8 to 1.9 N/m with the mesh and the thickness.", "The moments are sizes, for each element's outermost atoms, however deep those lie. Each is within a sphere whose radius is about 0.4 of its atom's shortest bond, so a change in that bond at the face changes the value by that alone.", "The cut leaves half of one plane on each side, and a face that ends in a whole plane can have very different values.", "The cut breaks 26.8 Gd–Co (3.12 Å), 26.8 Gd–Si (3.02 Å) and 6.7 Si–Si (2.55 Å) bonds per nm², for the two new faces together.", "The slab is bare and stoichiometric. A learned potential (PET-OMat, with Tb for Gd) chose its cut and starting positions, from which r²SCAN relaxed it. A reconstruction may have been missed, and no other thickness was tried.", "The remaining notes are on the crystal's structure and ground state.", "r²SCAN can choose the wrong magnetic order in a metal."], "structure": {"cell": {"a": 3.863, "c": 9.795}, "sites": [["Gd", "2a", 0, 0, 0], ["Co", "4d", 0, 0.5, 0.25], ["Si", "4e", 0, 0, 0.3696]], "relaxed_in": "r²SCAN", "starting_structure": "a calculated one from the Materials Project", "slab": {"atoms": 40, "thickness_A": 19.6, "surface_cell": {"a": 3.86, "b": 7.73, "gamma": 90.0}}}, "values": {"surface_energy_J_per_m2": 1.91, "work_function_eV": 2.69, "tensile_surface_stress_averaged_over_directions_N_per_m": 1.0, "outer_atoms_move_out_from_slab_middle_A": {"Gd": -0.29}, "moment_within_spheres_of_topmost_atoms_μB": {"Gd": 7.13}, "their_moment_within_spheres_in_the_crystal_μB": {"Gd": 7.11}}, "ground_state": {"method": "r²SCAN", "program": "dft", "energy_above_hull_meV_per_atom": 0, "magnetic_order": "antiferromagnetic"}, "notes_on_the_results": {"notes": ["Another cut of this face gives 1.77 J/m², as the mean of its two sides."]}, "run_times": {"this_property": ["The learned potential PET-OMat, first guess at the structure, which DFT may not use (10 atoms): 7 s on 4 vCPUs (Intel Xeon).", "The learned potential PET-OMat, screening and relaxations of candidate slabs, 3 runs (at most 96 atoms): from 34 s (1 face) to 92 s (13 faces) on 16 vCPUs, summing to 3.0 min.", "r²SCAN relaxation in a fixed cell (20 atoms, 100 k-points, spin-polarised, cell with vacuum, 5 steps): 4.7 min on 4 vCPUs (Intel Xeon Platinum 8124M).", "r²SCAN relaxation in a fixed cell (40 atoms, 50 k-points, spin-polarised, cell with vacuum, 4 steps): 8 s on one H100 GPU.", "r²SCAN relaxation in a fixed cell, 3 runs (spin-polarised, cell with vacuum): from 2.6 min (30 atoms, 40 k-points, 6 steps) to 4.0 min (50 atoms, 30 k-points, 6 steps) on 16 vCPUs (AMD EPYC), summing to 9.6 min.", "r²SCAN single point, 5 runs (spin-polarised): from 79 s (10 atoms, 1,372 k-points) to 9.0 min (40 atoms, 98 k-points, cell with vacuum) on 4 vCPUs, summing to 23 min.", "r²SCAN single point, 4 runs (spin-polarised): from 45 s (10 atoms, 1,596 k-points) to 2.5 min (30 atoms, 84 k-points, cell with vacuum) on 16 vCPUs (AMD EPYC), summing to 6.2 min.", "Together these used 6.9 vCPU-hours and 8 s of an H100.", "These runs were for 5 cuts of its faces together."]}}